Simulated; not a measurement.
{"material": "amorphous La₀.₇Ta₀.₃O₁.₅₄N₀.₁₇ on GaN", "family": "amorphous insulators on GaN and silicon carbide", "design": {"channel": "GaN", "host": "La", "guest": "Ta", "share": 0.3, "nitrogen": 0.1}, "what": "one cell of amorphous La₀.₇Ta₀.₃O₁.₅₄N₀.₁₇", "formula": "La24Ta10N6O52", "method": "Quenched from the melt with the learned potential PET-MAD, which also gave the vibrations, and relaxed with its cell in r²SCAN (our DFT code). The gap with vibrations is from one snapshot, so its difference from the gap at rest is noisy. A gap is at Γ. It passes over one filled level for every 20 anions, and up to as many empty ones that are spread over fewer than ten atoms. The optical permittivity is from r²SCAN in VASP.", "check_against_measurements": {"summary": "Barriers for holes were compared with 18 photoemission values from three groups, mostly of simple oxides on GaN. A change of insulator within one group's values was 0.63 eV off, against 1.03 eV for predicting no change, but among the metal oxides alone it was hardly better than predicting no change. Barriers for electrons failed the same check (1.6 eV off, no better than no change), and oxynitrides, the interface's own dipole and the other properties are unchecked.", "properties": {"barrier for holes": {"bar": "missed, with an error in a change of 0.63 eV, where 0.5 was allowed and predicting no change gives 1.03", "least_change_taken_as_resolved": "0.65 eV"}}, "failed": {"barrier for electrons": "an error in a change of 1.63 eV, against a bar of 0.50 and 1.60 for predicting no change"}}, "known_limit": "Against 12 measured cases on GaN and SiC, ten of this method's conduction edges were within about 0.8 eV, as often high as low. MgO's was about 3 eV too low, and that of an oxide of Al and Ti 1.5 eV too high. So a change in the barrier for electrons between insulators was no better than predicting none.", "caveats": ["By our own rule, a cell is partly crystallised if its cations' strongest Bragg peak is over half a perfect crystal's. Glassy ones have 0.15 to 0.4 of it, and some lie between.", "The hybrid's gaps of these glasses can miss those of real films by about 2 eV either way. Silica's is 9.9 eV against a measured 8.9 (Afanas'ev and Stesmans, 2000), and MgO's barriers on GaN are 2.3 eV for holes and 0.1 for electrons, against a measured 1.2 and 2.8 (Supardan and colleagues, 2019)."], "quench_ps": 14.4, "partly_crystallised": true, "density_g_cm3": 6.814, "optical_permittivity_zz": 4.337, "gap_ev": {"r2scan": 3.719, "hse06": 4.641, "dielectric_dependent_pbe0": 5.229, "dielectric_dependent_pbe0_with_vibrations": 5.084}, "cations": {"La": {"anions_around": 7.042, "median_bond_angstrom": 2.515}, "Ta": {"anions_around": 5.4, "median_bond_angstrom": 1.971}}, "largest_force_left_ev_angstrom": 0.174, "structure_from_learned_potential": {"lattice_angstrom": [[11.454, 0.0, 0.0], [0.0, 11.454, 0.0], [0.0, 0.0, 11.454]], "sites_fractional": [["O", 0.9409, 0.4638, 0.6387], ["La", 0.6096, 0.9795, 0.6562], ["O", 0.2499, 0.9441, 0.4257], ["O", 0.0617, 0.4425, 0.3925], ["La", 0.1981, 0.142, 0.1423], ["O", 0.3546, 0.1064, 0.2848], ["O", 0.2715, 0.9725, 0.824], ["O", 0.7455, 0.3526, 0.1078], ["La", 0.112, 0.4916, 0.7579], ["O", 0.0983, 0.1286, 0.9471], ["La", 0.535, 0.9854, 0.2279], ["La", 0.3775, 0.3781, 0.9341], ["N", 0.3993, 0.769, 0.9657], ["O", 0.7946, 0.6401, 0.4084], ["Ta", 0.6449, 0.4816, 0.0614], ["La", 0.7838, 0.4084, 0.7772], ["O", 0.771, 0.0008, 0.885], ["La", 0.1392, 0.8727, 0.5975], ["N", 0.1397, 0.204, 0.3462], ["O", 0.3044, 0.3154, 0.1147], ["O", 0.6541, 0.4634, 0.648], ["O", 0.344, 0.8319, 0.6061], ["La", 0.9989, 0.2798, 0.5293], ["O", 0.2436, 0.9463, 0.0622], ["O", 0.3915, 0.2409, 0.7847], ["Ta", 0.0165, 0.2785, 0.9432], ["La", 0.2631, 0.4517, 0.4881], ["O", 0.1665, 0.3285, 0.872], ["O", 0.6423, 0.5439, 0.2258], ["Ta", 0.8374, 0.1146, 0.7743], ["O", 0.3177, 0.5626, 0.8491], ["La", 0.8951, 0.3712, 0.2413], ["La", 0.1518, 0.8318, 0.2463], ["O", 0.5706, 0.3467, 0.426], ["La", 0.9547, 0.6238, 0.993], ["O", 0.859, 0.8865, 0.3286], ["N", 0.6136, 0.1823, 0.2582], ["La", 0.6715, 0.1755, 0.0014], ["O", 0.346, 0.4877, 0.3007], ["O", 0.38, 0.8354, 0.2791], ["O", 0.2135, 0.6073, 0.6211], ["N", 0.7039, 0.2065, 0.7577], ["Ta", 0.8667, 0.8553, 0.7273], ["La", 0.4391, 0.3, 0.2747], ["O", 0.9477, 0.5513, 0.1862], ["O", 0.4754, 0.0407, 0.0405], ["N", 0.7336, 0.598, 0.9886], ["O", 0.0456, 0.3066, 0.1032], ["O", 0.758, 0.019, 0.1375], ["Ta", 0.3791, 0.9352, 0.9416], ["O", 0.8795, 0.7915, 0.8855], ["La", 0.4574, 0.657, 0.2093], ["La", 0.5175, 0.2975, 0.6375], ["O", 0.6177, 0.8002, 0.1565], ["O", 0.251, 0.6715, 0.143], ["O", 0.6285, 0.1435, 0.5233], ["O", 0.3544, 0.2464, 0.4833], ["O", 0.0237, 0.0193, 0.1807], ["O", 0.4261, 0.4778, 0.6013], ["La", 0.4022, 0.6497, 0.6858], ["La", 0.0458, 0.9256, 0.9625], ["O", 0.1373, 0.7425, 0.8966], ["O", 0.1534, 0.0908, 0.5689], ["Ta", 0.2597, 0.6684, 0.9704], ["La", 0.9747, 0.6084, 0.4852], ["La", 0.6379, 0.5331, 0.4635], ["La", 0.6672, 0.8163, 0.9409], ["N", 0.8152, 0.0018, 0.6482], ["La", 0.7953, 0.7108, 0.2252], ["O", 0.9568, 0.7602, 0.6309], ["O", 0.867, 0.203, 0.9475], ["O", 0.1603, 0.343, 0.6263], ["Ta", 0.6884, 0.2254, 0.3977], ["O", 0.5234, 0.9379, 0.4538], ["O", 0.7025, 0.805, 0.7256], ["Ta", 0.2514, 0.1252, 0.4296], ["O", 0.4645, 0.6888, 0.4523], ["O", 0.1547, 0.5308, 0.0], ["O", 0.8504, 0.152, 0.3477], ["O", 0.1099, 0.7485, 0.42], ["O", 0.0097, 0.9512, 0.7641], ["La", 0.2055, 0.161, 0.7549], ["O", 0.9892, 0.7855, 0.1174], ["O", 0.9688, 0.2247, 0.7457], ["La", 0.1713, 0.4733, 0.1913], ["O", 0.5958, 0.3651, 0.9372], ["O", 0.9551, 0.4318, 0.8966], ["Ta", 0.8748, 0.0213, 0.2482], ["O", 0.518, 0.9341, 0.8374], ["O", 0.4763, 0.5201, 0.0596], ["Ta", 0.3975, 0.8414, 0.447], ["O", 0.7989, 0.3591, 0.4219]]}, "structure_after_r2scan": {"lattice_angstrom": [[10.732, 0.133, 0.165], [0.133, 11.67, -0.138], [0.165, -0.138, 11.795]], "sites_fractional": [["O", 0.9346, 0.483, 0.6447], ["La", 0.599, 0.9905, 0.6615], ["O", 0.2292, 0.9623, 0.3986], ["O", 0.1036, 0.4732, 0.4036], ["La", 0.2023, 0.1432, 0.1599], ["O", 0.3939, 0.1163, 0.2983], ["O", 0.2801, 0.9739, 0.8438], ["O", 0.654, 0.3214, 0.0646], ["La", 0.1128, 0.4849, 0.7542], ["O", 0.1037, 0.1337, 0.9741], ["La", 0.5529, 0.9757, 0.2475], ["La", 0.3508, 0.3704, 0.9294], ["N", 0.4201, 0.7763, 0.9692], ["O", 0.793, 0.6384, 0.4216], ["Ta", 0.6135, 0.4788, 0.0142], ["La", 0.7972, 0.3777, 0.7704], ["O", 0.8227, 0.9752, 0.8688], ["La", 0.0481, 0.9301, 0.5388], ["N", 0.1896, 0.2486, 0.3601], ["O", 0.3138, 0.3057, 0.1114], ["O", 0.7168, 0.3492, 0.5898], ["O", 0.2687, 0.8353, 0.5831], ["La", 0.0099, 0.2969, 0.5055], ["O", 0.2386, 0.9525, 0.0729], ["O", 0.3948, 0.218, 0.8063], ["Ta", 0.0154, 0.2789, 0.9627], ["La", 0.3028, 0.4293, 0.4862], ["O", 0.1551, 0.3126, 0.8616], ["O", 0.6245, 0.4987, 0.1981], ["Ta", 0.8596, 0.0959, 0.7515], ["O", 0.3217, 0.5672, 0.8361], ["La", 0.8208, 0.4, 0.2039], ["La", 0.1518, 0.8419, 0.2263], ["O", 0.5586, 0.3428, 0.4175], ["La", 0.9708, 0.622, 0.0027], ["O", 0.7725, 0.938, 0.3304], ["N", 0.6907, 0.1837, 0.2766], ["La", 0.6583, 0.1228, 0.9686], ["O", 0.3652, 0.477, 0.2956], ["O", 0.3849, 0.8341, 0.2831], ["O", 0.209, 0.5861, 0.605], ["N", 0.6922, 0.1585, 0.7615], ["Ta", 0.8451, 0.8391, 0.7419], ["La", 0.4915, 0.3075, 0.2347], ["O", 0.9458, 0.5567, 0.1885], ["O", 0.4733, 0.0421, 0.0703], ["N", 0.7338, 0.5871, 0.9874], ["O", 0.0207, 0.3111, 0.12], ["O", 0.7606, 0.0238, 0.1194], ["Ta", 0.3876, 0.9403, 0.9588], ["O", 0.8917, 0.7697, 0.8822], ["La", 0.4637, 0.6469, 0.2301], ["La", 0.5195, 0.2874, 0.6631], ["O", 0.632, 0.7867, 0.1671], ["O", 0.2569, 0.6666, 0.1496], ["O", 0.6217, 0.1407, 0.5309], ["O", 0.3658, 0.2064, 0.5447], ["O", 0.0103, 0.0453, 0.2212], ["O", 0.4735, 0.4944, 0.6116], ["La", 0.376, 0.6676, 0.672], ["La", 0.0539, 0.9312, 0.9425], ["O", 0.1537, 0.7374, 0.9309], ["O", 0.1344, 0.1122, 0.5469], ["Ta", 0.291, 0.6546, 0.9807], ["La", 0.995, 0.6182, 0.4997], ["La", 0.6526, 0.5128, 0.4861], ["La", 0.6636, 0.788, 0.9696], ["N", 0.8237, 0.9751, 0.6404], ["La", 0.8308, 0.7447, 0.2638], ["O", 0.9665, 0.7678, 0.6445], ["O", 0.869, 0.2071, 0.9187], ["O", 0.1752, 0.347, 0.6295], ["Ta", 0.711, 0.2359, 0.434], ["O", 0.497, 0.9391, 0.4801], ["O", 0.6842, 0.7887, 0.7307], ["Ta", 0.2747, 0.1324, 0.4323], ["O", 0.4418, 0.6943, 0.4571], ["O", 0.1781, 0.5136, 0.0056], ["O", 0.8726, 0.1469, 0.4175], ["O", 0.0254, 0.7873, 0.383], ["O", 0.0382, 0.0036, 0.7554], ["La", 0.2013, 0.1492, 0.7379], ["O", 0.9778, 0.7972, 0.119], ["O", 0.9488, 0.2279, 0.6996], ["La", 0.1696, 0.4646, 0.2081], ["O", 0.5829, 0.4103, 0.8658], ["O", 0.9497, 0.4273, 0.9062], ["Ta", 0.8376, 0.0638, 0.261], ["O", 0.5456, 0.9609, 0.8713], ["O", 0.4476, 0.5426, 0.0382], ["Ta", 0.3686, 0.8457, 0.4488], ["O", 0.8174, 0.3747, 0.3932]]}, "run_times": ["r²SCAN and HSE06 on the channel's crystal in our DFT code (4 atoms): 11 s on 16 vCPUs (Intel Xeon).", "melt, quench and vibrations of the glass with PET-MAD, 6 runs (92 atoms): 1,870 to 2,048 s each on 4 vCPUs (AMD EPYC).", "r²SCAN relaxation of the glass in our DFT code, 6 runs (92 atoms): 279 to 1,117 s each on 16 vCPUs (AMD EPYC, Intel Xeon).", "levels of the glass in our DFT code, once with HSE06 and twice with dielectric-dependent PBE0, 6 runs (92 atoms): 365 to 892 s each on 16 vCPUs (Intel Xeon).", "melt and quench of the insulator on the channel with PET-MAD, 10 runs (277 atoms): 1,135 to 2,462 s each on 16 vCPUs (AMD EPYC).", "r²SCAN relaxation of the stack in our DFT code, 10 runs (367 atoms): 418 to 1,374 s each on 16 vCPUs (AMD EPYC, Intel Xeon)."]}